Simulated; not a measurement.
{"formula": "Ca2MgWO6", "space_group": "P2_1/c", "property": "Seebeck coefficient against doping and temperature", "of": {"carriers": "electrons"}, "method": {"name": "Boltzmann equation at a constant relaxation time, on r²SCAN's bands with spin–orbit coupling", "program": "The DFT code and BoltzTraP2 26.3.1"}, "notes": ["BoltzTraP2 interpolated the bands from 87 k-points that symmetry leaves distinct, and misses further points near the edges by about 5 meV.", "Each mass is that of one parabolic band with as many electrons and the same conductivity or Seebeck coefficient.", "The values without an axis are for grains of all orientations side by side. In so low a symmetry the axes are the conductivity's principal ones, which are found anew at each doping and temperature.", "While one sign of carrier conducts, the coefficient depends on how the relaxation time changes with energy, and not on its length. The second set of values has scattering in proportion to the density of states, which in doped crystals missed measurements by more, nearly always falling short, and sometimes had the wrong sign.", "Doping only moves the Fermi level in the static crystal's bands, which is crude at 10²¹ per cm³. Phonon drag and polarons are left out, and whether the crystal can be so doped or so heated isn't calculated.", "The remaining notes are on the crystal's structure and ground state.", "In a wide-gap oxide of Ti, V, Nb, Ta, Mo or W, the gap in r²SCAN is typically 0 to 15% below the measured edge of absorption, by our tests."], "caution": "Some of these results are doubtful; see the notes after them.", "structure": {"cell": {"a": 5.402, "b": 5.556, "c": 9.396, "beta": 124.95}, "sites": [["Ca", "4e", 0.2362, 0.0509, 0.7478], ["Mg", "2a", 0, 0, 0], ["W", "2d", 0.5, 0, 0.5], ["O", "4e", 0.17, 0.1953, 0.4563], ["O", "4e", 0.2589, 0.7162, 0.4509], ["O", "4e", 0.3483, 0.0276, 0.2595]], "relaxed_in": "r²SCAN", "starting_structure": "a measured one from the Crystallography Open Database"}, "values": {"net_doping_per_cm3": [1e+18, 1e+19, 1e+20, 1e+21], "seebeck_coefficient_microvolt_per_K": {"300 K": [-591, -395, -216, -118], "600 K": [-745, -547, -353, -182], "900 K": [-804, -606, -408, -217]}, "seebeck_coefficient_with_scattering_by_density_of_states_microvolt_per_K": {"300 K": [-501, -304, -121, -1], "600 K": [-625, -427, -232, -66], "900 K": [-702, -504, -307, -123]}, "seebeck_coefficient_by_axis_microvolt_per_K": {"best conducting": {"300 K": [-584, -388, -209, -129], "600 K": [-746, -548, -355, -188], "900 K": [-810, -611, -414, -224]}, "second": {"300 K": [-594, -398, -223, -118], "600 K": [-755, -557, -362, -185], "900 K": [-806, -607, -410, -216]}, "third": {"300 K": [-597, -401, -220, -103], "600 K": [-730, -532, -338, -167], "900 K": [-792, -594, -397, -208]}}, "conductivity_over_relaxation_time_1e18_per_ohm_m_s": {"300 K": [0.013, 0.13, 1.2, 8.3], "600 K": [0.0078, 0.078, 0.76, 6.3], "900 K": [0.0053, 0.053, 0.52, 4.7]}, "conductivity_over_relaxation_time_by_axis_1e18_per_ohm_m_s": {"best conducting": {"300 K": [0.016, 0.15, 1.4, 9.3], "600 K": [0.0093, 0.092, 0.9, 7.5], "900 K": [0.0064, 0.064, 0.63, 5.7]}, "second": {"300 K": [0.012, 0.12, 1.1, 9.2], "600 K": [0.008, 0.08, 0.79, 6.9], "900 K": [0.0056, 0.056, 0.55, 5.0]}, "third": {"300 K": [0.01, 0.1, 0.95, 6.3], "600 K": [0.0061, 0.06, 0.58, 4.6], "900 K": [0.0039, 0.038, 0.38, 3.3]}}, "fermi_level_above_the_conduction_band_bottom_eV": {"300 K": [-0.11, -0.05, 0.02, 0.12], "600 K": [-0.31, -0.19, -0.07, 0.07], "900 K": [-0.54, -0.36, -0.18, 0.01]}, "conductivity_mass_in_electron_masses": {"300 K": [2.2, 2.2, 2.4, 3.4], "600 K": [3.6, 3.6, 3.7, 4.5], "900 K": [5.3, 5.3, 5.4, 6.0]}, "seebeck_mass_in_electron_masses": {"300 K": [2.1, 2.1, 2.4, 4.4], "600 K": [3.5, 3.5, 3.6, 4.1], "900 K": [3.7, 3.7, 3.7, 3.7]}, "highest_power_factor_over_relaxation_time_1e10_W_per_m_K2_s": {"300 K": 12, "600 K": 21, "900 K": 22}, "doping_at_that_power_factor_per_cm3": {"300 K": 1e+21, "600 K": 1e+21, "900 K": 1e+21}, "seebeck_coefficient_at_that_power_factor_microvolt_per_K": {"300 K": -118, "600 K": -182, "900 K": -217}, "gap_of_these_bands_eV": 3.74}, "ground_state": {"method": "r²SCAN", "program": "dft", "energy_above_hull_meV_per_atom": 0, "magnetic_order": "none"}, "notes_on_the_results": {"notes": ["The bands have a gap of 3.74 eV, against a gap of 3.83 eV without spin–orbit coupling.", "Within 0.3 eV of their bottom, the conduction bands have minima at Γ (one valley), at the zone-boundary point k = (0.5, 0.5, −0.5) (one valley, 0.10 eV higher), at the zone-boundary point k = (0.5, 0.5, −0.5) (one valley, 0.14 eV higher), at Γ (one valley, 0.16 eV higher) and further off at other points. Here k is in the reciprocal axes of the conventional cell. Valleys with a barrier of under 15 meV between them count as one.", "The highest power factor is sought among the dopings of 10¹⁷ to 10²¹ per cm³ that give the coefficient the carriers' own sign, and leave the Fermi level within 0.5 eV of the gap. At 300, 600 and 900 K it is still rising at one of those limits."], "on_the_method": {"known_error": "In our only tests with gaps over 1 eV in r²SCAN, on three oxides and TiCoSb, whose gaps reach 2.2 eV, it fell short of all 14 measured coefficients, typically by a third."}}, "run_times": {"this_property": ["r²SCAN+SOC single point with band energies, 3 runs (20 atoms, 36 k-points): from 30 s (bands at 57 k-points) to 37 s (bands at 65 k-points) on 16 vCPUs (AMD EPYC), summing to 1.7 min.", "BoltzTraP2, band interpolation and Boltzmann transport (20 atoms, 21 bands, 87 irreducible k-points): 7 s on 4 vCPUs (AMD EPYC).", "BoltzTraP2, band interpolation and search for valleys (20 atoms, 21 bands, 87 irreducible k-points): 3 s on 4 vCPUs (AMD EPYC).", "Together these used 28 vCPU-minutes."]}}